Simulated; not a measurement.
{"material": "amorphous Zn₃₆Sn₃₁In₂₀W₁₃ oxide", "nominal_atomic_percent": {"In": 7.49, "O": 62.55, "Sn": 11.61, "W": 4.87, "Zn": 13.48}, "how_its_cells_were_made": "The learned potential PET-MAD-S 1.6 cooled 6 melts of about 102 atoms (starting temperature 3300 to 3900 K) at 72 to 85 K/ps, with its pressure corrected to DFT's, to 45% of their starting temperature, and then to 300 K in a few ps. VASP, in r²SCAN+rVV10 without spin, then relaxed each glass's atoms and volume at 0 K. Springs kept the hot anions from pairing. So fast a quench leaves more disorder than a real glass has, and the composition may really crystallise or unmix.", "cell": "Number 1 of 6. One cell's values scatter about the glass's.", "atoms_in_the_cell": {"In": 8, "O": 65, "Sn": 12, "W": 5, "Zn": 14}, "structure": {"method": "A learned potential's quench, last relaxed in r²SCAN+rVV10 by our DFT code.", "cubic_cell_side_angstrom": 11.004, "positions_angstrom": {"In": [[2.58, 5.03, 9.83], [1.61, 2.03, 7.63], [6.63, 10.1, 8.57], [8.01, 2.51, 5.09], [7.79, 1.52, 0.44], [2.98, 5.11, 6.38], [3.45, 1.94, 4.97], [1.9, 3.66, 1.68]], "O": [[4.26, 4.82, 4.71], [2.46, 8.59, 9.72], [8.12, 8.2, 9.41], [9.72, 8.47, 6.74], [10.84, 2.71, 9.01], [6.89, 5.3, 0.02], [2.02, 3.19, 5.94], [3.75, 8.61, 1.17], [8.6, 1.4, 2.29], [0.68, 4.28, 10.96], [0.94, 7.84, 2.03], [4.06, 0.67, 1.24], [4.49, 6.13, 9.75], [1.65, 1.72, 0.56], [6.2, 10.11, 2.31], [5.31, 2.64, 9.54], [9.14, 3.82, 0.96], [8.59, 2.52, 9.78], [6.33, 0.97, 7.76], [8.12, 6.48, 2.37], [1.99, 6.55, 0.1], [3.62, 3.57, 0.42], [2.66, 5.56, 2.49], [4.92, 9.73, 5.08], [1.15, 8.59, 5.41], [1.36, 10.04, 0.63], [7.65, 0.48, 5.09], [8.71, 2.46, 7.18], [10.27, 6.99, 4.15], [7.02, 6.0, 8.38], [2.25, 6.2, 8.03], [7.37, 6.45, 5.78], [8.96, 9.27, 1.59], [10.88, 0.92, 7.24], [7.09, 8.88, 6.89], [6.3, 8.19, 0.62], [3.39, 7.43, 4.32], [5.72, 7.29, 3.49], [7.64, 8.8, 4.35], [5.34, 5.11, 2.29], [8.63, 10.78, 7.76], [2.31, 9.9, 3.3], [10.16, 2.45, 4.8], [2.61, 3.15, 9.05], [9.71, 0.23, 10.11], [1.95, 0.66, 9.17], [2.12, 0.39, 5.54], [4.41, 10.95, 9.85], [4.75, 6.86, 6.64], [9.92, 5.87, 7.04], [0.31, 4.18, 2.9], [6.99, 10.75, 10.61], [0.27, 0.92, 2.77], [3.93, 1.63, 7.08], [5.31, 1.78, 4.1], [8.08, 4.12, 3.72], [10.13, 10.21, 4.44], [4.51, 4.23, 7.52], [6.39, 2.91, 1.22], [5.34, 8.55, 9.18], [3.27, 9.12, 7.2], [9.55, 5.37, 9.6], [6.46, 3.29, 6.37], [1.28, 5.61, 5.25], [2.83, 2.25, 2.98]], "Sn": [[7.32, 8.34, 2.38], [3.39, 1.75, 10.36], [5.23, 10.03, 0.54], [2.93, 9.46, 5.2], [6.43, 6.98, 10.04], [5.97, 8.01, 5.4], [7.35, 4.68, 1.89], [2.1, 0.46, 2.13], [3.77, 7.52, 8.35], [8.44, 7.12, 7.59], [0.09, 7.05, 5.99], [8.64, 9.9, 5.78]], "W": [[4.17, 6.04, 3.41], [2.1, 8.27, 0.57], [9.45, 1.36, 8.31], [5.39, 2.5, 7.68], [10.01, 3.9, 10.32]], "Zn": [[8.55, 6.05, 4.27], [5.38, 4.17, 10.8], [8.79, 9.54, 10.69], [0.43, 3.88, 4.92], [9.98, 2.7, 2.75], [6.06, 11.0, 4.04], [0.52, 0.43, 10.49], [2.98, 10.21, 8.68], [0.63, 6.12, 2.98], [4.88, 2.28, 2.29], [0.36, 8.88, 3.59], [6.09, 5.26, 6.81], [9.57, 10.8, 2.6], [0.27, 0.78, 4.88]]}}, "density": {"method": "The volume that VASP's r²SCAN+rVV10 gave after the learned potential's quench.", "known_error": "It was 4% from the measured density (root mean square) in 45 oxide glasses and dense films.", "g_per_cm3": 6.5}, "thermal_conductivity": {"method": "Calculated by the harmonic theory of Allen and Feldman, in r²SCAN+rVV10 without spin, by our plane-wave PAW DFT code. That relaxed the cell's atoms again at its volume, to 0.003 eV/Å, and found its force constants by perturbation theory, at 500 eV and Γ. They were interpolated to 4×4×4 wavevectors, with the long-ranged forces of the Born charges. A mode's diffusivity sums its couplings to the others by the heat flux, and we gave that sum's delta function a Gaussian's standard deviation of 1 meV, which is four spacings of the lower half of the modes. The modes have Bose–Einstein statistics, and the structure is frozen at every temperature. Anharmonicity, the long free paths of sound waves, any electrons' heat and a film's interfaces are left out.", "known_error": "It usually reads low, and it failed its check on films. For about 55 bulk oxide glasses at room temperature, it gave a median 0.8 of the measured value, and 0.65 to 1.1 for eight in ten. About a quarter of those were measured as diffusivities, which we multiplied by our own heat capacities. For 19 oxide and nitride films the median was 0.8 too, but that range was 0.5 to 1.6, and it predicted the changes between one laboratory's films no better than assuming none. In–Zn and In–Ga–Zn oxides read 0.45 to 0.75, and no oxide of Hf or Zr could be checked. Other temperatures are nearly unchecked, and the cold values can be much lower still, as Si₃N₄'s was at 100 K.", "at_300_k_w_per_m_k": 0.731, "along_x_y_and_z_at_300_k_w_per_m_k": [0.698, 0.74, 0.754], "by_temperature_w_per_m_k": {"100 K": 0.407, "150 K": 0.537, "200 K": 0.626, "250 K": 0.687, "300 K": 0.731, "400 K": 0.784, "500 K": 0.813, "600 K": 0.831}}, "dielectric_response": {"method": "Perturbation theory in r²SCAN+rVV10 by our DFT code, on a shifted 2×2×2 mesh, with the ions' part from the harmonic modes at Γ. One soft mode can dominate that part in a cell.", "known_error": "These weren't themselves checked against measurements. In 356 oxide cells both constants were a median 2% above those of a method in VASP, whose static constant erred by about 25% against measured oxides. That one was 1.6 to 1.8 times too high for five of nine films with much La or Zr, and only 0.4 to 0.6 of the four highest measured constants, those of Nb₂O₅, SrTa₂O₆, LaLuO₃ and a bismuth borate.", "electronic_dielectric_constant": 4.22, "static_dielectric_constant": 15.6, "mean_born_charges_e": {"In": 3.5, "O": -2.09, "Sn": 4.13, "W": 5.55, "Zn": 2.19}}, "run_times": ["r²SCAN+rVV10 relaxation, perturbation theory with a field and Allen–Feldman sums in our DFT code (104 atoms): 629 s on 16 vCPUs (AMD EPYC)."]}